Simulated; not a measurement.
{"formula": "AgRu3O12", "space_group": "R3c", "property": "a calculation that gave no result", "of": {"calculation": "the phonons' Boltzmann equation", "settings": {"functional": "r2SCAN", "temperature": 300, "grain": 100}}, "method": {"name": "the phonons' Boltzmann equation, for the crystal as relaxed in r²SCAN", "program": "dft"}, "notes": ["The remaining notes are on the crystal's structure and ground state.", "r²SCAN can choose the wrong magnetic order, or give one to a crystal that really has none."], "caution": "The crystal's structure or ground state is in some doubt; see the notes after the results.", "structure": {"cell": {"a": 8.785, "c": 30.509}, "sites": [["Ag", "6a", 0, 0, 0], ["Ru", "18b", 0.0417, 0.3122, 0.085], ["O", "18b", 0.1114, 0.2565, 0.0382], ["O", "18b", 0.1503, 0.3836, 0.4038], ["O", "18b", 0.2163, 0.4311, 0.1191], ["O", "18b", 0.2255, 0.4315, 0.2777]], "relaxed_in": "r²SCAN", "starting_structure": "a calculated one from the Alexandria database"}, "ground_state": {"method": "r²SCAN", "program": "dft", "energy_above_hull_meV_per_atom": 78, "magnetic_order": "ferromagnetic", "kind_of_order_is_decided_in_this_method": false}, "notes_on_the_results": {"notes": ["The conductivity isn't settled, since in 1 of the first 2 pairs of displaced supercells the electrons settled with other magnetic moments than the crystal's at rest. The supercells have other k-points and another smearing than the ground state, which can change a metal's moments too.", "The remaining notes are on the crystal's structure and ground state.", "The magnetic order is undecided, since a rougher run with opposed spins, which are slight within the atomic spheres, ended near or below parallel spins and wasn't followed up.", "In r²SCAN, a gap as narrow as this crystal's is often half the real one, or less."]}, "run_times": {"this_calculation": ["Drawing of randomly displaced supercells: 3 s on 4 vCPUs (AMD EPYC).", "r²SCAN single point, 4 runs (spin-polarised): from 2.3 min (96 atoms, 18 k-points) to 10 min (160 atoms, 12 k-points) on 16 vCPUs, summing to 24 min.", "Together these used 6.4 vCPU-hours."]}}